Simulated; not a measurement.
{"material": "Sc₅Sn₃ on AlGaN₂(000-1)", "family": "contacts to nitride semiconductors", "design": {"semiconductor": "AlGaN2", "face": "(000-1)", "contact": "Sc5Sn3"}, "name": "Sc₅Sn₃ on AlGaN₂(000-1)", "semiconductor": "AlGaN2", "semiconductor_face": "(000-1)", "contact": "Sc5Sn3", "contact_structure": "relaxed from COD 8104090", "contact_space_group": "P6_3/mcm", "spin": "none, so any magnetic order is left out", "terminating_element": null, "segregated_element": null, "method": "Periodic cells of alternating semiconductor and contact, each with two interfaces and its own orientation of the contact, which takes the strain. The learned potential PET-MAD chose each cell's endings and arrangement. Our DFT code then relaxed all but the semiconductor's middle in r²SCAN (PAW, 480 eV). A barrier joins r²SCAN's Fermi level to the bulk's HSE06 band edges through the electrostatic potential in that middle, with spin–orbit coupling in the valence edge. It is the named face's, and the interface energy is the mean of that face's and the opposite one's. The interface energy is against the bulk semiconductor and the strained contact, whose strain energy is the learned potential's, at the chemical potentials given, which are in the middle of any range that is left free, and against the pure element for any added atoms. That with no reservoir has each cell at the potentials that favour it least, of those that the two crystals allow with the difference between the two mixed elements held as given. A relaxation has settled once its forces are under 0.12 eV/Å and the next step promises under 0.03 eV, or once they are under 0.35 eV/Å and two steps have gained under 0.03 eV.", "check_against_measurements": {"summary": "This method failed its comparison with measurements on such contacts. Against published electron barriers of 13 contacts on GaN and AlN, it was 1.16 eV off (root mean square), though studies of n-type and p-type layers differ by more than that among themselves. Within one study, the difference between two contacts was 1.00 eV off, which is worse than the 0.42 eV of predicting none. AlGaN₂, BN, most compounds and interface energies are unchecked. That comparison came before the search was made to favour stoichiometric faces, and a rerun of most of its cases was still worse than predicting none. The calculated gaps of GaN and AlN are 3.15 and 5.61 eV, against a measured 3.43 (Liu et al., MRS Proceedings) and 6.02 (Physical Review B 82, 075208, 2010). So these values are this method's, and aren't known to be a real contact's.", "properties": {}}, "notes": ["across this face the ordered alloy is a stack of pure planes, and each face is tried with only three of its four endings, so which parent compound's layer the contact meets, and a surplus of up to a plane, needn't be a preference", "on this polar face the barrier is rough, as the potential's slope in the semiconductor's middle is followed in a straight line to the face", "every interface is clean and at 0 K; the search lets the outer 3 to 4 Å of each crystal mix, which for a reactive metal can take up most or all of the contact, as that may be only 11 Å thick", "the search is short and can miss the lowest arrangement, and the barriers have no image lowering or band bending", "the k-mesh is shifted to leave out the zone's centre, so states at a band's very edge aren't sampled; a negative barrier means that the Fermi level lies in the band, and its size is rough", "VASP supplied the band edges' small steps from the k-mesh to the true extrema, and the spin–orbit shift", "the two mixed elements' chemical potentials differ as the energies of formation of AlN and GaN do, or as nearly as the contact allows", "in choosing the cells, any more or less N than a stoichiometric face has was priced at whichever end of the semiconductor's range of chemical potentials favours it least", "AlGaN₂ is an ordered crystal, which stands for the alloy with equal parts", "the search could add or remove outer atoms, so the element that meets the contact needn't be the one that usually ends this face"], "caution": "Some of these results are doubtful; see the notes after them.", "electron_barrier_eV": 1.24, "hole_barrier_eV": 2.94, "hse06_band_gap_eV": 4.18, "interface_energy_J_per_m2": -0.38, "interface_energy_with_no_reservoir_J_per_m2": 0.34, "values_are": "means over the cells", "cells_without_a_result": 0, "barrier_standard_error_eV": 0.27, "barrier_standard_error_is": "from the 0.27 eV by which such a contact's cells usually scatter", "chemical_potentials_against_the_elements_eV": {"Al": -2.6, "Ga": -0.65, "N": -0.65, "Sc": -0.66, "Sn": -1.1}, "cells": [{"contact_face": "(0001)", "contact_strains_percent": [-1.2, -1.2], "area_angstrom2": 60.0, "formula": "Al28Ga29N63Sc24Sn13", "electron_barrier_eV": 1.24, "hole_barrier_eV": 2.94, "interface_energy_J_per_m2": -0.38, "rough_electron_barrier_at_the_opposite_face_eV": 1.75, "k_mesh": [4, 4, 1], "largest_force_eV_per_angstrom": 0.059, "relaxation_settled": true, "thickest_mixed_layer_angstrom": 2.2, "contact_atoms": 37, "contact_atoms_over_3.6_angstrom_from_the_semiconductors": 16, "structure_from_the_learned_potential": {"lattice_angstrom": [[6.291, 5.448, 0.0], [-7.864, 2.724, 0.0], [-4.62, -0.598, 36.322]], "species": ["Sc", "Sn", "Sn", "Sn", "Sc", "Sc", "Sc", "Sn", "N", "Sc", "Sc", "N", "N", "Sc", "N", "N", "Sc", "N", "Ga", "Ga", "Ga", "Ga", "N", "N", "Ga", "N", "N", "N", "N", "N", "Ga", "Ga", "Al", "Al", "Al", "Al", "Al", "Al", "Al", "N", "N", "N", "N", "N", "N", "N", "Ga", "Ga", "Ga", "Ga", "Ga", "Ga", "Ga", "N", "N", "N", "N", "N", "N", "N", "Al", "Al", "Al", "Al", "Al", "Al", "Al", "N", "N", "N", "N", "N", "N", "N", "Ga", "Ga", "Ga", "Ga", "Ga", "Ga", "Ga", "N", "N", "N", "N", "N", "N", "N", "Al", "Al", "Al", "Al", "Al", "Al", "Al", "N", "N", "N", "N", "N", "N", "N", "Ga", "Ga", "Ga", "Ga", "Ga", "Ga", "Ga", "N", "N", "N", "N", "N", "N", "N", "Al", "Al", "Al", "Al", "Al", "Al", "Al", "N", "N", "N", "N", "N", "N", "N", "Sc", "Sc", "Sc", "Sc", "N", "Sn", "Sn", "Ga", "Sn", "Sc", "Sc", "Sc", "Sn", "Sn", "Sc", "Sn", "Sc", "Sc", "Sc", "Sn", "Sn", "Sn", "Sc", "Sc", "Sc", "Sc", "Sc"], "cartesian_positions_angstrom": [[-4.761, 5.293, -13.555], [-6.817, 2.953, -13.342], [1.812, 5.084, -13.379], [-2.357, 3.804, -13.273], [-1.739, 0.564, -13.274], [-4.594, 2.64, -11.218], [-0.03, 5.37, -10.988], [1.753, 2.315, -10.598], [-1.605, 0.699, -11.123], [-3.186, 5.356, -10.67], [-1.523, 2.683, -10.74], [0.128, 3.581, -9.945], [1.416, 6.448, -10.019], [-7.732, 2.68, -10.477], [-3.201, 3.47, -9.914], [-1.542, 6.233, -9.918], [2.959, 5.255, -10.637], [3.202, 3.55, -9.654], [-3.177, 3.611, -7.978], [0.052, 3.644, -7.981], [1.514, 6.405, -8.046], [-1.568, 6.28, -7.96], [-1.558, 2.763, -7.31], [0.037, -0.025, -7.366], [3.15, 3.606, -7.779], [3.086, 5.478, -7.294], [0.019, 5.442, -7.302], [-4.741, 2.73, -7.296], [-3.118, 5.41, -7.248], [1.55, 2.705, -7.234], [-1.578, 0.911, -7.51], [-6.248, 3.675, -8.038], [-4.721, 2.724, -5.389], [-3.134, 5.435, -5.36], [-1.567, 2.769, -5.363], [0.01, 5.448, -5.394], [0.044, -0.024, -5.375], [1.559, 2.71, -5.352], [3.102, 5.446, -5.349], [-6.289, 3.623, -4.816], [3.144, 3.631, -4.83], [-3.15, 3.622, -4.816], [-1.564, 6.352, -4.827], [-1.564, 0.906, -4.91], [0.0, 3.641, -4.813], [1.564, 6.363, -4.815], [-6.291, 3.632, -2.846], [3.145, 3.632, -2.846], [-3.145, 3.632, -2.846], [-1.573, 6.356, -2.846], [-1.573, 0.908, -2.846], [0.0, 3.632, -2.846], [1.573, 6.356, -2.846], [-4.718, 2.724, -2.178], [-3.145, 5.448, -2.178], [-1.573, 2.724, -2.178], [0.0, 5.448, -2.178], [0.0, 0.0, -2.178], [1.573, 2.724, -2.178], [3.145, 5.448, -2.178], [-4.718, 2.724, -0.286], [-3.145, 5.448, -0.286], [-1.573, 2.724, -0.286], [0.0, 5.448, -0.286], [0.0, 0.0, -0.286], [1.573, 2.724, -0.286], [3.145, 5.448, -0.286], [-6.291, 3.632, 0.286], [3.145, 3.632, 0.286], [-3.145, 3.632, 0.286], [-1.573, 6.356, 0.286], [-1.573, 0.908, 0.286], [0.0, 3.632, 0.286], [1.573, 6.356, 0.286], [-6.291, 3.632, 2.252], [3.145, 3.632, 2.252], [-3.145, 3.632, 2.252], [-1.573, 6.356, 2.252], [-1.573, 0.908, 2.252], [0.0, 3.632, 2.252], [1.573, 6.356, 2.252], [-4.718, 2.724, 2.919], [-3.145, 5.448, 2.919], [-1.573, 2.724, 2.919], [0.0, 5.448, 2.919], [0.0, 0.0, 2.919], [1.573, 2.724, 2.919], [3.145, 5.448, 2.919], [-4.712, 2.724, 4.802], [-3.148, 5.44, 4.804], [-1.57, 2.728, 4.804], [-0.001, 5.446, 4.807], [0.005, 0.004, 4.807], [1.571, 2.725, 4.803], [3.144, 5.454, 4.807], [-6.277, 3.634, 5.395], [3.143, 3.631, 5.378], [-3.142, 3.622, 5.416], [-1.58, 6.353, 5.376], [-1.57, 0.917, 5.386], [0.0, 3.629, 5.409], [1.565, 6.362, 5.396], [3.134, 3.635, 7.313], [-1.599, 6.354, 7.313], [-1.56, 0.935, 7.33], [-6.247, 3.635, 7.342], [1.545, 6.373, 7.344], [-0.003, 3.629, 7.367], [-3.137, 3.597, 7.378], [-7.841, 2.734, 7.953], [3.141, 5.459, 7.955], [-3.175, 5.435, 8.001], [-0.036, 5.458, 8.01], [1.586, 2.726, 8.047], [-1.553, 2.722, 8.103], [-4.709, 2.714, 8.107], [-7.821, 2.76, 9.795], [3.129, 5.528, 9.79], [-3.188, 5.39, 9.849], [-0.123, 5.51, 9.872], [1.603, 2.71, 9.916], [-1.503, 2.693, 10.026], [-4.699, 2.681, 10.034], [-1.711, 6.417, 10.464], [-1.544, 0.816, 10.493], [1.533, 6.266, 10.519], [-6.294, 3.632, 10.563], [3.144, 3.737, 10.604], [0.09, 3.704, 10.582], [-3.099, 3.629, 10.596], [4.777, 4.562, 11.862], [1.42, 4.684, 11.95], [-6.561, 3.614, 12.678], [-2.83, 3.904, 12.688], [-4.716, 3.722, 13.457], [-0.582, 6.08, 13.809], [-1.871, 1.377, 13.914], [2.97, 2.924, 14.115], [0.233, 3.306, 14.588], [-4.554, 2.413, 15.037], [4.975, 4.324, 15.252], [2.082, 2.77, 17.016], [-2.957, 4.472, 16.87], [2.72, 5.549, 16.858], [-1.304, 2.08, 16.95], [-6.991, 2.879, 16.901], [-0.17, 5.335, 16.939], [-4.491, 2.448, 18.392], [4.964, 4.308, 18.416], [-4.486, 5.017, 19.912], [-0.36, 6.613, 19.974], [-2.265, 1.24, 19.941], [0.617, 1.442, 19.978], [-1.662, 4.044, 19.983], [1.756, 4.669, 20.028], [5.037, 4.314, 21.549], [-4.536, 2.483, 21.64]]}, "structure_relaxed_in_r2scan": {"lattice_angstrom": [[6.291, 5.448, 0.0], [-7.864, 2.724, 0.0], [-4.62, -0.485, 36.301]], "species": ["Sc", "Sn", "Sn", "Sn", "Sc", "Sc", "Sc", "Sn", "N", "Sc", "Sc", "N", "N", "Sc", "N", "N", "Sc", "N", "Ga", "Ga", "Ga", "Ga", "N", "N", "Ga", "N", "N", "N", "N", "N", "Ga", "Ga", "Al", "Al", "Al", "Al", "Al", "Al", "Al", "N", "N", "N", "N", "N", "N", "N", "Ga", "Ga", "Ga", "Ga", "Ga", "Ga", "Ga", "N", "N", "N", "N", "N", "N", "N", "Al", "Al", "Al", "Al", "Al", "Al", "Al", "N", "N", "N", "N", "N", "N", "N", "Ga", "Ga", "Ga", "Ga", "Ga", "Ga", "Ga", "N", "N", "N", "N", "N", "N", "N", "Al", "Al", "Al", "Al", "Al", "Al", "Al", "N", "N", "N", "N", "N", "N", "N", "Ga", "Ga", "Ga", "Ga", "Ga", "Ga", "Ga", "N", "N", "N", "N", "N", "N", "N", "Al", "Al", "Al", "Al", "Al", "Al", "Al", "N", "N", "N", "N", "N", "N", "N", "Sc", "Sc", "Sc", "Sc", "N", "Sn", "Sn", "Ga", "Sn", "Sc", "Sc", "Sc", "Sn", "Sn", "Sc", "Sn", "Sc", "Sc", "Sc", "Sn", "Sn", "Sn", "Sc", "Sc", "Sc", "Sc", "Sc"], "cartesian_positions_angstrom": [[-4.765, 5.178, -13.629], [-6.827, 2.924, -13.302], [1.78, 4.935, -13.28], [-2.364, 3.755, -13.239], [-1.806, 0.476, -13.374], [-4.698, 2.699, -11.111], [-0.012, 5.386, -10.919], [1.742, 2.516, -10.788], [-1.603, 0.597, -11.43], [-3.189, 5.371, -10.69], [-1.578, 2.566, -10.634], [0.088, 3.541, -9.954], [1.397, 6.478, -9.94], [-7.869, 2.754, -10.328], [-3.222, 3.494, -9.89], [-1.57, 6.265, -9.896], [3.14, 5.458, -10.258], [3.189, 3.562, -9.685], [-3.157, 3.605, -7.952], [0.028, 3.618, -7.969], [1.508, 6.405, -7.969], [-1.576, 6.307, -7.938], [-1.558, 2.75, -7.272], [0.021, -0.018, -7.323], [3.148, 3.615, -7.799], [3.114, 5.488, -7.305], [0.002, 5.426, -7.286], [-4.733, 2.738, -7.262], [-3.13, 5.415, -7.24], [1.557, 2.711, -7.237], [-1.56, 0.949, -8.034], [-6.258, 3.661, -8.013], [-4.727, 2.728, -5.376], [-3.134, 5.436, -5.362], [-1.57, 2.726, -5.388], [0.004, 5.441, -5.389], [0.005, -0.001, -5.408], [1.562, 2.717, -5.36], [3.142, 5.469, -5.399], [-6.297, 3.629, -4.798], [3.147, 3.639, -4.815], [-3.148, 3.623, -4.795], [-1.566, 6.358, -4.809], [-1.567, 0.906, -4.82], [-0.003, 3.634, -4.795], [1.569, 6.358, -4.806], [-6.291, 3.632, -2.846], [3.145, 3.632, -2.846], [-3.145, 3.632, -2.846], [-1.573, 6.356, -2.846], [-1.573, 0.908, -2.846], [0.0, 3.632, -2.846], [1.573, 6.356, -2.846], [-4.718, 2.724, -2.178], [-3.145, 5.448, -2.178], [-1.573, 2.724, -2.178], [0.0, 5.448, -2.178], [0.0, 0.0, -2.178], [1.573, 2.724, -2.178], [3.145, 5.448, -2.178], [-4.718, 2.724, -0.286], [-3.145, 5.448, -0.286], [-1.573, 2.724, -0.286], [0.0, 5.448, -0.286], [0.0, 0.0, -0.286], [1.573, 2.724, -0.286], [3.145, 5.448, -0.286], [-6.291, 3.632, 0.286], [3.145, 3.632, 0.286], [-3.145, 3.632, 0.286], [-1.573, 6.356, 0.286], [-1.573, 0.908, 0.286], [0.0, 3.632, 0.286], [1.573, 6.356, 0.286], [-6.291, 3.632, 2.252], [3.145, 3.632, 2.252], [-3.145, 3.632, 2.252], [-1.573, 6.356, 2.252], [-1.573, 0.908, 2.252], [0.0, 3.632, 2.252], [1.573, 6.356, 2.252], [-4.718, 2.724, 2.919], [-3.145, 5.448, 2.919], [-1.573, 2.724, 2.919], [0.0, 5.448, 2.919], [0.0, 0.0, 2.919], [1.573, 2.724, 2.919], [3.145, 5.448, 2.919], [-4.713, 2.723, 4.808], [-3.149, 5.439, 4.809], [-1.57, 2.726, 4.81], [-0.003, 5.445, 4.813], [0.004, 0.003, 4.813], [1.57, 2.724, 4.808], [3.144, 5.454, 4.813], [-6.276, 3.635, 5.387], [3.142, 3.632, 5.373], [-3.142, 3.622, 5.407], [-1.582, 6.353, 5.371], [-1.57, 0.916, 5.382], [0.001, 3.628, 5.404], [1.564, 6.361, 5.389], [3.133, 3.632, 7.318], [-1.598, 6.352, 7.32], [-1.56, 0.935, 7.34], [-6.244, 3.634, 7.346], [1.546, 6.373, 7.352], [-0.004, 3.626, 7.376], [-3.137, 3.595, 7.382], [-7.839, 2.732, 7.934], [3.142, 5.455, 7.939], [-3.174, 5.432, 7.983], [-0.034, 5.456, 7.995], [1.586, 2.724, 8.033], [-1.555, 2.721, 8.092], [-4.708, 2.714, 8.092], [-7.823, 2.757, 9.793], [3.132, 5.517, 9.793], [-3.185, 5.392, 9.849], [-0.117, 5.507, 9.875], [1.602, 2.71, 9.924], [-1.508, 2.691, 10.044], [-4.698, 2.679, 10.052], [-1.706, 6.416, 10.433], [-1.542, 0.814, 10.453], [1.536, 6.265, 10.495], [-6.295, 3.629, 10.541], [3.153, 3.731, 10.569], [0.085, 3.702, 10.56], [-3.103, 3.633, 10.584], [4.78, 4.55, 11.873], [1.389, 4.681, 11.973], [-6.562, 3.611, 12.677], [-2.841, 3.928, 12.699], [-4.72, 3.682, 13.432], [-0.544, 6.083, 13.784], [-1.871, 1.405, 13.869], [2.961, 2.894, 14.082], [0.259, 3.278, 14.6], [-4.561, 2.411, 15.037], [4.951, 4.335, 15.231], [2.106, 2.764, 17.028], [-2.965, 4.463, 16.816], [2.697, 5.558, 16.902], [-1.317, 2.076, 16.964], [-7.008, 2.877, 16.926], [-0.202, 5.34, 16.913], [-4.501, 2.498, 18.394], [4.919, 4.28, 18.415], [-4.504, 5.028, 19.975], [-0.396, 6.64, 19.901], [-2.297, 1.219, 19.901], [0.586, 1.483, 19.99], [-1.684, 4.035, 19.969], [1.712, 4.654, 19.977], [5.041, 4.319, 21.595], [-4.568, 2.475, 21.632]]}}], "notes_on_the_results": {"notes": ["in cell 1 the two interfaces together hold much more N than the semiconductor's formula gives, as the search could add and remove atoms; a real contact with less N to draw on could have another barrier", "in its cell the two crystals have mixed, so the interface isn't abrupt: the barrier there is that of the mixed layer found, and not of the contact's own crystal and face, and the interface energy includes the heat of that reaction, as far as this thin cell and short search let it go", "the search could add or remove atoms at the chemical potentials given, as if from a reservoir, and the interface energy includes what that gained; had the two crystals been their only source, with pure elements left over or the alloy's proportions shifted, the same cells would give 0.34 J/m², or less if those elements reacted in turn"]}, "run_times": ["structure search with the learned potential PET-MAD (157 atoms): 868 s on 16 vCPUs (AMD EPYC).", "r²SCAN relaxation in our DFT code (157 atoms): 580 s on 16 vCPUs (Intel Xeon).", "r²SCAN single point in our DFT code (157 atoms): 1,176 s on 16 vCPUs (Intel Xeon)."]}